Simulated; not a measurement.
{"formula": "Zn3BeSe4", "space_group": "P-43m", "property": "dielectric response", "method": {"name": "r²SCAN perturbation theory, at 0 K", "program": "dft", "known_error": "In our tests against measurements, in r²SCAN, electronic permittivities of main-group and closed-shell compounds were typically 4% too high (65 crystals), and static ones under 20 were 4% off (85, mostly measured at room temperature)."}, "notes": ["The indices and the reflectance, at normal incidence, hold well below the gap and above the vibrations, and the polarisability is by Clausius and Mossotti's relation.", "Tensors have x along a and y in the plane of a and b, and a Born tensor is that of the atom at its site's listed position, with a row for each direction of the field.", "The listed frequencies are harmonic, at Γ and transverse, with each degenerate set given once. Stability away from Γ wasn't calculated.", "The static permittivity is for a cell that keeps its shape, so it leaves out any part from a piezoelectric strain.", "The remaining notes are on the crystal's structure and ground state.", "The gap in r²SCAN is typically 20 to 30% too narrow, by our tests."], "caution": "Some of these results are doubtful; see the notes after them.", "values": {"static_permittivity": 9.05, "electronic_permittivity": 6.17, "ionic_permittivity": 2.88, "refractive_index": 2.48, "principal_refractive_indices": [2.483, 2.483, 2.483], "birefringence": 0.0, "reflectance_below_the_gap": 0.181, "electronic_polarisability_Å3_per_formula_unit": 25.7, "static_permittivity_tensor": [[9.05, 0, 0], [0, 9.05, 0], [0, 0, 9.05]], "electronic_permittivity_tensor": [[6.17, 0, 0], [0, 6.17, 0], [0, 0, 6.17]], "born_charges_e": [{"site": "Zn", "mean": 2.03, "tensor": [[1.84, 0, 0], [0, 2.12, 0], [0, 0, 2.12]]}, {"site": "Be", "mean": 1.75}, {"site": "Se", "mean": -1.96, "tensor": [[-1.96, -0.07, -0.07], [-0.07, -1.96, -0.07], [-0.07, -0.07, -1.96]]}], "infrared_active_frequencies_cm-1": [98, 206, 209, 446], "permittivity_that_each_adds": [0.19, 0.11, 2.0, 0.57], "other_optical_frequencies_cm-1": [75, 196, 204, 221], "highest_polar_longitudinal_frequency_cm-1": 469}, "structure": {"cell": {"a": 5.54}, "sites": [["Zn", "3c", 0, 0.5, 0.5], ["Be", "1a", 0, 0, 0], ["Se", "4e", 0.2367, 0.2367, 0.2367]], "relaxed_in": "r²SCAN", "starting_structure": "a calculated one, made by putting other elements into a structure from the Materials Project or the Crystallography Open Database and relaxing it with the learned potential PET-OMat"}, "ground_state": {"method": "r²SCAN", "program": "dft", "energy_above_hull_meV_per_atom": 17, "magnetic_order": "none"}, "notes_on_the_results": {"notes": ["The k-mesh may be coarse for the vibrations. It wasn't refined further, since a small error in their forces would change the static permittivity by under 4%.", "Of the 2.88 that the ions add to the mean permittivity, 2.00 comes from the vibration at 209 cm⁻¹ (kinetic energy 69% Zn and 31% Se) and 0.57 from that at 446 cm⁻¹ (94% Be). The lowest vibration that adds 0.1 or more is at 98 cm⁻¹ (52% Se and 44% Zn), and adds 0.19. The polar vibrations' mean frequency, weighted by what each adds and taken over inverse squares, is 201 cm⁻¹.", "The lowest optical vibration's kinetic energy is 61% Zn and 39% Se, and the highest one's 94% Be."]}, "run_times": {"this_property": ["r²SCAN DFPT Γ-point phonons, permittivity and Born charges with their ground state (8 atoms, 5×5×5 k-mesh, further k-points of its own for the field's response): 22 s on 16 vCPUs (AMD EPYC)."]}}